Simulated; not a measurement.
{"formula": "SrFe12O19", "space_group": "P6_3/mmc", "property": "relaxed structure and ground state", "method": {"name": "PBE0", "program": "dft", "in_general": "The crystal is relaxed with density functional theory in a plane-wave PAW code, using PBE0, a hybrid functional with a quarter of exact exchange, with spin. DFT starts from a learned potential's guess (PET-MAD or PET-OMat) where that lies near the starting structure, and from the starting structure too where the guess goes far. A few collinear magnetic orders are tried wherever a moment survives, and the relaxation keeps the starting symmetry unless such an order lowers it. All this is at 0 K, for perfectly ordered crystals, without zero-point energy, spin–orbit coupling, a Hubbard U or long-range dispersion forces. Here r²SCAN relaxes each crystal first and searches its magnetic orders. PBE0 then relaxes it again on a coarser k-mesh, and its energy is corrected to the usual mesh by the change that r²SCAN shows between the two. In HSE06, where we tested it, that leaves an error of about 2 meV per atom in an insulator, and up to 20 in a metal. Where both functionals give a crystal no moments and a gap of over 0.15 eV, and r²SCAN shows that the coarser mesh displaces its structure, that is corrected in the same way."}, "values": {"volume_Å3_per_atom": 10.77, "density_g_per_cm3": 5.12, "formation_energy_eV_per_atom": -1.851, "band_gap_eV": 3.46, "least_direct_gap_eV": 3.86, "magnetic_order": "ferrimagnetic", "net_spin_moment_μB_per_formula_unit": 20.0, "largest_atomic_spin_moment_μB": 4.0}, "structure": {"cell": {"a": 5.879, "c": 23.023}, "sites": [["Sr", "2c", "1/3", "2/3", 0.25], ["Fe", "2a", 0, 0, 0], ["Fe", "2b", 0, 0, 0.25], ["Fe", "4f", "1/3", "2/3", 0.527], ["Fe", "4f", "1/3", "2/3", 0.6908], ["Fe", "12k", 0.1689, 0.3378, 0.1092], ["O", "4e", 0, 0, 0.1513], ["O", "4f", "1/3", "2/3", 0.0552], ["O", "6h", 0.8185, 0.637, 0.25], ["O", "12k", 0.1571, 0.3142, 0.5523], ["O", "12k", 0.4959, 0.9918, 0.151]], "relaxed_in": "PBE0", "starting_structure": "a measured one from the Crystallography Open Database", "before_relaxation": {"space_group": "P6_3/mmc", "cell": {"a": 5.886, "c": 23.054}, "sites": [["Sr", "2c", "1/3", "2/3", 0.25], ["Fe", "2a", 0, 0, 0], ["Fe", "2b", 0, 0, 0.25], ["Fe", "4f", "1/3", "2/3", 0.5258], ["Fe", "4f", "1/3", "2/3", 0.6902], ["Fe", "12k", 0.1674, 0.3348, 0.1091], ["O", "4e", 0, 0, 0.1527], ["O", "4f", "1/3", "2/3", 0.0602], ["O", "6h", 0.8185, 0.637, 0.25], ["O", "12k", 0.1596, 0.3192, 0.5553], ["O", "12k", 0.4871, 0.9742, 0.1533]]}}, "measured": ["Measured at 293 K: a = 5.886 Å and c = 23.054 Å (Lepoittevin, Journal of Solid State Chemistry, 2016; COD 1561394). The relaxed volume is 0.4% smaller. In the measured cell, the relaxed fractional coordinates put every atom within 0.12 Å of its measured place. One Fe atom's 6 nearest O in the measured crystal lie at a mean of 2.07 Å, and in the relaxed one the same atoms lie at a mean of 2.00 Å. Either the calculation or the measurement may be at fault, since published coordinates are often much less sure than the cell."], "notes_on_the_results": {"notes": ["Relaxed SrFe₁₂O₁₉: space group P6_3/mmc, 64 atoms in the primitive cell, 10.77 Å³ per atom, 5.12 g/cm³", "Neighbours: Sr has 12 O (6 at 2.82 and 6 at 2.94 Å) [SrO₁₂ anticuboctahedron]. Fe1, Fe4 and Fe5 have 6 O at 1.92 to 2.12 Å [FeO₆ octahedron, uneven bonds, angles 81 to 100°]. Fe2 has 5 O (3 at 1.85 and 2 at 2.27 Å) [distorted FeO₅ trigonal bipyramid]. Fe3 has 4 O at 1.89 Å [FeO₄ tetrahedron]. O1 has 4 Fe (3 at 1.97 and 1 at 2.27 Å). O2 and O4 have 4 Fe at 1.89 to 2.12 Å. O3 has 3 Fe (1 at 1.85 and 2 at 2.06 Å) and 2 Sr at 2.94 Å. O5 has 3 Fe (2 at 1.92 and 1 at 1.97 Å) and 1 Sr at 2.82 Å. The shortest Fe–Fe distance is 2.72 Å and Sr–Fe 3.39 Å.", "Formation energy: −1.851 eV per atom, from fcc Sr (space group Fm-3m), ferromagnetic bcc Fe (space group Im-3m) and O₂ molecules.", "Magnetism: undecided, since a doubled cell would be over our limit of 80 atoms, and so no order that alternates from cell to cell was tried. The results here are for the lowest order that was found without doubling the cell, which is ferrimagnetic, with a net moment of 20.00 μB per formula unit (μ₀M = 0.677 T). That doubt is from r²SCAN's search. Spins are parallel out to 3.05 Å, and opposed in all of the Fe1–Fe3 pairs at 3.45 Å and in all of the Fe4–Fe5 pairs at 3.49 Å. The moments within atomic spheres, whose radii are about 0.4 of each atom's shortest bond and so grow with it, are Fe1 4.00, Fe2 3.76, Fe3 −3.79, Fe4 −3.95, Fe5 3.93, O1 0.39, O2 0.09, O4 0.08, O5 0.19 μB. r²SCAN searched the magnetic orders from 85 collinear starts, and its best with opposed spins was then relaxed in PBE0, as were parallel spins. In PBE0 it lies 224 meV per Fe below them. In r²SCAN itself, the best order with opposed spins lies 352 meV per Fe below parallel spins.", "r²SCAN had relaxed the crystal to 10.67 Å³ per atom.", "Band gap (PBE0): 3.46 eV, from the top of the valence bands at Γ in the majority spin to the bottom of the conduction bands at Γ in the other. The least direct gap within one spin is 3.86 eV, at a point near k = (0.13, 0, 0). On this structure r²SCAN's gap is 0.93 eV, and its least direct gap within one spin is 1.37 eV. Here k is in the reciprocal axes of the conventional cell."]}, "run_times": {"this_calculation": ["The learned potential PET-OMat, first guess at the structure, which DFT may not use (64 atoms): 16 s on 4 vCPUs (Intel Xeon).", "r²SCAN single point, 91 runs (64 atoms): from 13 s (50 k-points, light settings) to 4.8 min (50 k-points, spin-polarised, light settings) on 16 vCPUs, summing to 92 min.", "r²SCAN single point, 2 runs (64 atoms, 9 k-points, spin-polarised): 50 to 53 s each on 4 vCPUs (AMD EPYC).", "r²SCAN relaxation, 3 runs (64 atoms, 50 k-points, spin-polarised): from 88 s (5 steps) to 1.8 min (8 steps) on 16 vCPUs, summing to 5.0 min.", "PBE0 single point, 3 runs (64 atoms, 9 k-points, spin-polarised): 37 s to 4.2 min each on 32 vCPUs, summing to 5.6 min.", "PBEsol+U single point, 2 runs (64 atoms, 9 k-points, spin-polarised): 25 to 27 s each on 4 vCPUs (AMD EPYC).", "PBE0 single point, 2 runs (64 atoms, 9 k-points, spin-polarised): 5.2 to 5.9 min each on 32 vCPUs (AMD EPYC).", "PBE0 relaxation, 2 runs (64 atoms, 9 k-points, spin-polarised, 5 steps): 3.1 to 3.5 min each on 32 vCPUs (AMD EPYC).", "r²SCAN single point with band energies, 3 runs (64 atoms, 98 k-points, spin-polarised): from 49 s (bands at 3 k-points) to 2.5 min (bands at 45 k-points) on 16 vCPUs, summing to 4.7 min.", "PBE0 single point with band energies (64 atoms, 9 k-points, bands at 2 k-points, spin-polarised): 72 s on 32 vCPUs (AMD EPYC).", "Together these used 40 vCPU-hours."]}}